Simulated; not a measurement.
{"formula": "Sc3Fe2Ge3", "space_group": "Cmcm", "property": "Bader charges", "method": {"name": "r²SCAN, with Bader's analysis of the density", "program": "our DFT code", "known_error": "In our tests on over 100 crystals, our DFT code's and VASP's mean charges of an element differed by 0.01 e in the median, and by about 0.3 e at most, in perchlorates, where our DFT code's match a calculation with all the electrons."}, "notes": ["Sites are numbered by element in the order of the structure's list, and are given only where an element's atoms differ by 0.05 e or more.", "A Bader charge is not an oxidation state: in a salt it's usually smaller, and in an alloy it also counts how the atoms share the space.", "Our own script averages the atoms' charges, and gives any maximum of the density on a bond between two like atoms of a non-metal or metalloid to those atoms.", "Electrons between the atoms, as in an electride, count as an atom's unless the density has a maximum there.", "The remaining notes are on the crystal's structure and ground state.", "r²SCAN puts the magnetic metals Cr, Fe and Co too low in energy beside many of their compounds, so one that has been made can seem unstable, most of all where that element is among its competing phases.", "r²SCAN can give a metal moments that are too large, or that the real one lacks, and can choose the wrong order."], "values": {"mean_charges_e": {"Sc": 1.52, "Fe": -0.29, "Ge": -1.32}, "charges_of_unlike_sites_e": {"Ge1": -1.77, "Ge2": -1.1}, "mean_basin_volumes_Å3": {"Sc": 11.9, "Fe": 15.8, "Ge": 23.1}}, "structure": {"cell": {"a": 4.01, "b": 10.223, "c": 13.331}, "sites": [["Sc", "4c", 0, 0.1424, 0.25], ["Sc", "8f", 0, 0.4195, 0.1136], ["Fe", "8f", 0, 0.2797, 0.5856], ["Ge", "4c", 0, 0.8408, 0.25], ["Ge", "8f", 0, 0.112, 0.0432]], "relaxed_in": "r²SCAN", "starting_structure": "a calculated one from the Open Quantum Materials Database"}, "ground_state": {"method": "r²SCAN", "program": "our DFT code", "energy_above_hull_meV_per_atom": 53, "magnetic_order": "antiferromagnetic"}, "run_times": {"this_property": ["Our DFT code, r²SCAN single point with Bader charges (16 atoms, 384 k-points, spin-polarised): 97 s on 16 vCPUs (AMD EPYC)."]}}